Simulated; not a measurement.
{"formula": "Ba2Hf3S8", "space_group": "C2/m", "property": "electric field gradients and quadrupole couplings", "method": {"name": "r²SCAN+rVV10", "program": "dft", "known_error": "In our tests on 74 crystals, 83 quadrupole couplings of various elements lay typically 10% from the measured ones, and within 25% four times in five, though small ones can be far off."}, "notes": ["The gradients are for atoms at rest. Vzz is the tensor's principal value of largest size. A coupling is the size of eQVzz/h, for the isotope's tabulated quadrupole moment Q (Stone, IAEA, INDC(NDS)-0833, 2021). A site's number counts its element's sites in the structure's order.", "Spin–orbit coupling is left out, which can move the gradients at and beside Hf. In our tests it moved some heavy elements' by next to nothing, and Bi's in Bi₂Se₃ by over half.", "The remaining notes are on the crystal's structure and ground state.", "The gap in r²SCAN+rVV10 is typically 20 to 30% too narrow, by our tests."], "caution": "Some of these results are doubtful; see the notes after them.", "values": {"sites": {"Ba": {"Vzz_1e21_V_per_m2": -11.5, "asymmetry": 0.15, "isotope": "137Ba", "quadrupole_coupling_size_MHz": 65.8, "highest_NQR_line_MHz": 33.0}, "Hf1": {"Vzz_1e21_V_per_m2": 10.5, "asymmetry": 0.46, "isotope": "177Hf", "quadrupole_coupling_size_MHz": 857, "highest_NQR_line_MHz": 180}, "Hf2": {"Vzz_1e21_V_per_m2": -9.36, "asymmetry": 0.76, "isotope": "177Hf", "quadrupole_coupling_size_MHz": 763, "highest_NQR_line_MHz": 153}, "S1": {"Vzz_1e21_V_per_m2": 2.07, "asymmetry": 0.91, "Vzz_axis": "along b", "isotope": "33S", "quadrupole_coupling_size_MHz": 3.48, "highest_NQR_line_MHz": 1.96}, "S2": {"Vzz_1e21_V_per_m2": -2.2, "asymmetry": 0.83, "Vzz_axis": "at 90° to its shortest bond (to Hf)", "isotope": "33S", "quadrupole_coupling_size_MHz": 3.69, "highest_NQR_line_MHz": 2.05}, "S3": {"Vzz_1e21_V_per_m2": -2.37, "asymmetry": 0.76, "Vzz_axis": "at 55° to its shortest bond (to Hf)", "isotope": "33S", "quadrupole_coupling_size_MHz": 3.97, "highest_NQR_line_MHz": 2.17}}}, "structure": {"cell": {"a": 14.876, "b": 7.57, "c": 6.53, "beta": 108.08}, "sites": [["Ba", "4i", 0.2631, 0, 0.8274], ["Hf", "2a", 0, 0, 0], ["Hf", "4h", 0, 0.2617, 0.5], ["S", "4i", 0.0983, 0, 0.3969], ["S", "4i", 0.3909, 0, 0.5355], ["S", "8j", 0.0987, 0.2317, 0.8921]], "relaxed_in": "r²SCAN+rVV10", "starting_structure": "a calculated one from the Alexandria database"}, "ground_state": {"method": "r²SCAN+rVV10", "program": "dft", "energy_above_hull_meV_per_atom": 54, "magnetic_order": "none"}, "notes_on_the_results": {"notes": ["By Löwdin's projections, S1's p orbital along the axis of Vzz holds 1.57 electrons, and the two across it 1.59 each on average; S2's p orbital along the axis of Vzz holds 1.62 electrons, and the two across it 1.55 each on average; S3's p orbital along the axis of Vzz holds 1.62 electrons, and the two across it 1.57 each on average. These counts move charge from anions to cations, so they compare only between sites with like neighbours, and to about 0.03 electron. In our tests an imbalance of under 0.2 electron followed the gradient poorly.", "Where the asymmetry is near 1, Vzz's sign and axis say little."]}, "run_times": {"this_property": ["r²SCAN+rVV10 single point with electric field gradients (13 atoms, 120 k-points): 13 s on 16 vCPUs (AMD EPYC).", "r²SCAN+rVV10 single point (13 atoms, 120 k-points): 17 s on 16 vCPUs (AMD EPYC).", "Together these used 8.0 vCPU-minutes."]}}